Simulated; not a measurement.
{"material": "amorphous B₀.₉Y₀.₁O₁.₅ on GaN", "family": "amorphous insulators on GaN and silicon carbide", "design": {"channel": "GaN", "host": "B", "guest": "Y", "share": 0.1, "nitrogen": 0}, "what": "one periodic stack of amorphous B₀.₉Y₀.₁O₁.₅ and GaN(0001), with two interfaces", "formula": "Ga120Y5B47H18N120O87", "method": "Quenched from the melt with the learned potential PET-MAD, and partly relaxed in r²SCAN with the channel's inner planes held. The barriers use this stack's line-up, HSE06 edges for the channel, and dielectric-dependent PBE0 edges for the vibrating glass. The channel is two mirrored halves, whose backs are capped with hydrogen and face each other across a gap.", "check_against_measurements": {"summary": "Barriers for holes were compared with 18 photoemission values from three groups, mostly of simple oxides on GaN. A change of insulator within one group's values was 0.63 eV off, against 1.03 eV for predicting no change, but among the metal oxides alone it was hardly better than predicting no change. Barriers for electrons failed the same check (1.6 eV off, no better than no change), and oxynitrides, the interface's own dipole and the other properties are unchecked.", "properties": {"barrier for holes": {"bar": "missed, with an error in a change of 0.63 eV, where 0.5 was allowed and predicting no change gives 1.03", "least_change_taken_as_resolved": "0.65 eV"}}, "failed": {"barrier for electrons": "an error in a change of 1.63 eV, against a bar of 0.50 and 1.60 for predicting no change"}}, "known_limit": "Against 12 measured cases on GaN and SiC, ten of this method's conduction edges were within about 0.8 eV, as often high as low. MgO's was about 3 eV too low, and that of an oxide of Al and Ti 1.5 eV too high. So a change in the barrier for electrons between insulators was no better than predicting none.", "caveats": ["By our own rule, a cell is partly crystallised if its cations' strongest Bragg peak is over half a perfect crystal's. Glassy ones have 0.15 to 0.4 of it, and some lie between.", "The hybrid's gaps of these glasses can miss those of real films by about 2 eV either way. Silica's is 9.9 eV against a measured 8.9 (Afanas'ev and Stesmans, 2000), and MgO's barriers on GaN are 2.3 eV for holes and 0.1 for electrons, against a measured 1.2 and 2.8 (Supardan and colleagues, 2019)."], "quench_ps": 14.4, "partly_crystallised": false, "strongest_bragg_peak_of_the_cations": 0.141, "barriers_ev": {"electrons": 4.004, "holes": 2.052}, "r2scan_gap_at_one_k_point_ev": 1.983, "largest_force_left_ev_angstrom": 0.12, "structure_from_learned_potential": {"lattice_angstrom": [[9.567, 5.524, 0.0], [-9.567, 5.524, 0.0], [0.0, 0.0, 47.083]], "sites_fractional": [["Ga", 0.9999, 0.4969, 0.5903], ["Ga", 0.1673, 0.8313, 0.5976], ["Ga", 0.0056, 0.0005, 0.597], ["Ga", 0.1708, 0.3326, 0.596], ["Ga", 0.3434, 0.6686, 0.595], ["Ga", 0.3289, 0.1626, 0.5973], ["Ga", 0.5006, 0.4988, 0.5977], ["Ga", 0.6699, 0.8317, 0.5928], ["Ga", 0.4995, 0.9967, 0.5931], ["Ga", 0.6697, 0.3281, 0.5989], ["Ga", 0.825, 0.6605, 0.5951], ["Ga", 0.8279, 0.155, 0.5965], ["N", 0.1698, 0.6643, 0.5832], ["N", 0.3298, 0.9969, 0.5822], ["N", 0.1673, 0.1673, 0.5815], ["N", 0.3345, 0.4997, 0.5816], ["N", 0.5042, 0.8332, 0.5798], ["N", 0.5026, 0.3305, 0.5851], ["N", 0.6609, 0.6625, 0.5805], ["N", 0.8398, 0.9978, 0.5814], ["N", 0.6676, 0.1647, 0.5821], ["N", 0.8328, 0.4958, 0.5824], ["N", 0.9978, 0.8267, 0.5837], ["N", 0.9969, 0.3268, 0.584], ["Ga", 0.1687, 0.6682, 0.5406], ["Ga", 0.3323, 0.0001, 0.541], ["Ga", 0.1668, 0.1665, 0.5408], ["Ga", 0.3341, 0.5001, 0.5408], ["Ga", 0.5007, 0.8333, 0.5396], ["Ga", 0.5003, 0.333, 0.5423], ["Ga", 0.6649, 0.6656, 0.5401], ["Ga", 0.8349, 0.9999, 0.5405], ["Ga", 0.6671, 0.1671, 0.5409], ["Ga", 0.8315, 0.4991, 0.5405], ["Ga", 0.9998, 0.8328, 0.5416], ["Ga", 0.9998, 0.3307, 0.5408], ["N", 0.0, 0.5, 0.5272], ["N", 0.1667, 0.8333, 0.5272], ["N", 0.0, 0.0, 0.5272], ["N", 0.1667, 0.3333, 0.5272], ["N", 0.3333, 0.6667, 0.5272], ["N", 0.3333, 0.1667, 0.5272], ["N", 0.5, 0.5, 0.5272], ["N", 0.6667, 0.8333, 0.5272], ["N", 0.5, 0.0, 0.5272], ["N", 0.6667, 0.3333, 0.5272], ["N", 0.8333, 0.6667, 0.5272], ["N", 0.8333, 0.1667, 0.5272], ["Ga", 0.0, 0.5, 0.4856], ["Ga", 0.1667, 0.8333, 0.4856], ["Ga", 0.0, 0.0, 0.4856], ["Ga", 0.1667, 0.3333, 0.4856], ["Ga", 0.3333, 0.6667, 0.4856], ["Ga", 0.3333, 0.1667, 0.4856], ["Ga", 0.5, 0.5, 0.4856], ["Ga", 0.6667, 0.8333, 0.4856], ["Ga", 0.5, 0.0, 0.4856], ["Ga", 0.6667, 0.3333, 0.4856], ["Ga", 0.8333, 0.6667, 0.4856], ["Ga", 0.8333, 0.1667, 0.4856], ["N", 0.1667, 0.6667, 0.472], ["N", 0.3333, 1.0, 0.472], ["N", 0.1667, 0.1667, 0.472], ["N", 0.3333, 0.5, 0.472], ["N", 0.5, 0.8333, 0.472], ["N", 0.5, 0.3333, 0.472], ["N", 0.6667, 0.6667, 0.472], ["N", 0.8333, 1.0, 0.472], ["N", 0.6667, 0.1667, 0.472], ["N", 0.8333, 0.5, 0.472], ["N", 0.0, 0.8333, 0.472], ["N", 1.0, 0.3333, 0.472], ["Ga", 0.1667, 0.6667, 0.4304], ["Ga", 0.3333, 1.0, 0.4304], ["Ga", 0.1667, 0.1667, 0.4304], ["Ga", 0.3333, 0.5, 0.4304], ["Ga", 0.5, 0.8333, 0.4304], ["Ga", 0.5, 0.3333, 0.4304], ["Ga", 0.6667, 0.6667, 0.4304], ["Ga", 0.8333, 1.0, 0.4304], ["Ga", 0.6667, 0.1667, 0.4304], ["Ga", 0.8333, 0.5, 0.4304], ["Ga", 0.0, 0.8333, 0.4304], ["Ga", 1.0, 0.3333, 0.4304], ["N", 0.0, 0.5, 0.4168], ["N", 0.1667, 0.8333, 0.4168], ["N", 0.0, 0.0, 0.4168], ["N", 0.1667, 0.3333, 0.4168], ["N", 0.3333, 0.6667, 0.4168], ["N", 0.3333, 0.1667, 0.4168], ["N", 0.5, 0.5, 0.4168], ["N", 0.6667, 0.8333, 0.4168], ["N", 0.5, 0.0, 0.4168], ["N", 0.6667, 0.3333, 0.4168], ["N", 0.8333, 0.6667, 0.4168], ["N", 0.8333, 0.1667, 0.4168], ["Ga", 0.0, 0.5, 0.3753], ["Ga", 0.1667, 0.8333, 0.3753], ["Ga", 0.0, 0.0, 0.3753], ["Ga", 0.1667, 0.3333, 0.3753], ["Ga", 0.3333, 0.6667, 0.3753], ["Ga", 0.3333, 0.1667, 0.3753], ["Ga", 0.5, 0.5, 0.3753], ["Ga", 0.6667, 0.8333, 0.3753], ["Ga", 0.5, 0.0, 0.3753], ["Ga", 0.6667, 0.3333, 0.3753], ["Ga", 0.8333, 0.6667, 0.3753], ["Ga", 0.8333, 0.1667, 0.3753], ["N", 0.1667, 0.6667, 0.3617], ["N", 0.3333, 1.0, 0.3617], ["N", 0.1667, 0.1667, 0.3617], ["N", 0.3333, 0.5, 0.3617], ["N", 0.5, 0.8333, 0.3617], ["N", 0.5, 0.3333, 0.3617], ["N", 0.6667, 0.6667, 0.3617], ["N", 0.8333, 1.0, 0.3617], ["N", 0.6667, 0.1667, 0.3617], ["N", 0.8333, 0.5, 0.3617], ["N", 0.0, 0.8333, 0.3617], ["N", 1.0, 0.3333, 0.3617], ["H", 0.3333, 1.0, 0.34], ["H", 0.1667, 0.1667, 0.34], ["H", 0.3333, 0.5, 0.34], ["H", 0.5, 0.8333, 0.34], ["H", 0.6667, 0.6667, 0.34], ["H", 0.6667, 0.1667, 0.34], ["H", 0.8333, 0.5, 0.34], ["H", 0.0, 0.8333, 0.34], ["H", 1.0, 0.3333, 0.34], ["Ga", 0.0013, 0.5041, 0.0001], ["Ga", 0.1719, 0.837, 0.9999], ["Ga", 0.9762, 0.9807, 0.0005], ["Ga", 0.169, 0.3308, 0.9998], ["Ga", 0.3531, 0.6791, 0.0018], ["Ga", 0.3257, 0.1622, 0.0007], ["Ga", 0.5041, 0.4954, 0.9997], ["Ga", 0.6632, 0.8256, 0.9984], ["Ga", 0.4998, 0.0015, 0.0021], ["Ga", 0.6647, 0.3348, 0.0012], ["Ga", 0.8362, 0.6654, 0.0038], ["Ga", 0.8343, 0.1671, 0.9995], ["N", 0.1756, 0.6697, 0.0116], ["N", 0.3313, 0.0017, 0.0147], ["N", 0.1518, 0.157, 0.0124], ["N", 0.3342, 0.4989, 0.0128], ["N", 0.5078, 0.8432, 0.0168], ["N", 0.4928, 0.3279, 0.0143], ["N", 0.6664, 0.6625, 0.0141], ["N", 0.8237, 0.998, 0.0146], ["N", 0.6692, 0.1705, 0.0131], ["N", 0.8341, 0.4978, 0.0154], ["N", 0.0046, 0.8326, 0.0146], ["N", 0.0043, 0.3369, 0.0118], ["Ga", 0.1682, 0.6675, 0.0545], ["Ga", 0.333, 0.0002, 0.0556], ["Ga", 0.1643, 0.1651, 0.0547], ["Ga", 0.3335, 0.4997, 0.0548], ["Ga", 0.5018, 0.8349, 0.0565], ["Ga", 0.499, 0.3329, 0.0554], ["Ga", 0.666, 0.6668, 0.0553], ["Ga", 0.8314, 0.9993, 0.0553], ["Ga", 0.6673, 0.167, 0.0549], ["Ga", 0.8332, 0.4993, 0.056], ["Ga", 0.0015, 0.8342, 0.0558], ["Ga", 0.0006, 0.3336, 0.0545], ["N", 0.0, 0.5, 0.0688], ["N", 0.1667, 0.8333, 0.0688], ["N", 0.0, 0.0, 0.0688], ["N", 0.1667, 0.3333, 0.0688], ["N", 0.3333, 0.6667, 0.0688], ["N", 0.3333, 0.1667, 0.0688], ["N", 0.5, 0.5, 0.0688], ["N", 0.6667, 0.8333, 0.0688], ["N", 0.5, 0.0, 0.0688], ["N", 0.6667, 0.3333, 0.0688], ["N", 0.8333, 0.6667, 0.0688], ["N", 0.8333, 0.1667, 0.0688], ["Ga", 0.0, 0.5, 0.1103], ["Ga", 0.1667, 0.8333, 0.1103], ["Ga", 0.0, 0.0, 0.1103], ["Ga", 0.1667, 0.3333, 0.1103], ["Ga", 0.3333, 0.6667, 0.1103], ["Ga", 0.3333, 0.1667, 0.1103], ["Ga", 0.5, 0.5, 0.1103], ["Ga", 0.6667, 0.8333, 0.1103], ["Ga", 0.5, 0.0, 0.1103], ["Ga", 0.6667, 0.3333, 0.1103], ["Ga", 0.8333, 0.6667, 0.1103], ["Ga", 0.8333, 0.1667, 0.1103], ["N", 0.1667, 0.6667, 0.1239], ["N", 0.3333, 1.0, 0.1239], ["N", 0.1667, 0.1667, 0.1239], ["N", 0.3333, 0.5, 0.1239], ["N", 0.5, 0.8333, 0.1239], ["N", 0.5, 0.3333, 0.1239], ["N", 0.6667, 0.6667, 0.1239], ["N", 0.8333, 1.0, 0.1239], ["N", 0.6667, 0.1667, 0.1239], ["N", 0.8333, 0.5, 0.1239], ["N", 0.0, 0.8333, 0.1239], ["N", 1.0, 0.3333, 0.1239], ["Ga", 0.1667, 0.6667, 0.1655], ["Ga", 0.3333, 1.0, 0.1655], ["Ga", 0.1667, 0.1667, 0.1655], ["Ga", 0.3333, 0.5, 0.1655], ["Ga", 0.5, 0.8333, 0.1655], ["Ga", 0.5, 0.3333, 0.1655], ["Ga", 0.6667, 0.6667, 0.1655], ["Ga", 0.8333, 1.0, 0.1655], ["Ga", 0.6667, 0.1667, 0.1655], ["Ga", 0.8333, 0.5, 0.1655], ["Ga", 0.0, 0.8333, 0.1655], ["Ga", 1.0, 0.3333, 0.1655], ["N", 0.0, 0.5, 0.1791], ["N", 0.1667, 0.8333, 0.1791], ["N", 0.0, 0.0, 0.1791], ["N", 0.1667, 0.3333, 0.1791], ["N", 0.3333, 0.6667, 0.1791], ["N", 0.3333, 0.1667, 0.1791], ["N", 0.5, 0.5, 0.1791], ["N", 0.6667, 0.8333, 0.1791], ["N", 0.5, 0.0, 0.1791], ["N", 0.6667, 0.3333, 0.1791], ["N", 0.8333, 0.6667, 0.1791], ["N", 0.8333, 0.1667, 0.1791], ["Ga", 0.0, 0.5, 0.2206], ["Ga", 0.1667, 0.8333, 0.2206], ["Ga", 0.0, 0.0, 0.2206], ["Ga", 0.1667, 0.3333, 0.2206], ["Ga", 0.3333, 0.6667, 0.2206], ["Ga", 0.3333, 0.1667, 0.2206], ["Ga", 0.5, 0.5, 0.2206], ["Ga", 0.6667, 0.8333, 0.2206], ["Ga", 0.5, 0.0, 0.2206], ["Ga", 0.6667, 0.3333, 0.2206], ["Ga", 0.8333, 0.6667, 0.2206], ["Ga", 0.8333, 0.1667, 0.2206], ["N", 0.1667, 0.6667, 0.2342], ["N", 0.3333, 1.0, 0.2342], ["N", 0.1667, 0.1667, 0.2342], ["N", 0.3333, 0.5, 0.2342], ["N", 0.5, 0.8333, 0.2342], ["N", 0.5, 0.3333, 0.2342], ["N", 0.6667, 0.6667, 0.2342], ["N", 0.8333, 1.0, 0.2342], ["N", 0.6667, 0.1667, 0.2342], ["N", 0.8333, 0.5, 0.2342], ["N", 0.0, 0.8333, 0.2342], ["N", 1.0, 0.3333, 0.2342], ["H", 0.3333, 1.0, 0.2559], ["H", 0.1667, 0.1667, 0.2559], ["H", 0.3333, 0.5, 0.2559], ["H", 0.5, 0.8333, 0.2559], ["H", 0.6667, 0.6667, 0.2559], ["H", 0.6667, 0.1667, 0.2559], ["H", 0.8333, 0.5, 0.2559], ["H", 0.0, 0.8333, 0.2559], ["H", 1.0, 0.3333, 0.2559], ["B", 0.5033, 0.0669, 0.8924], ["B", 0.1787, 0.8971, 0.7956], ["O", 0.7298, 0.1006, 0.7576], ["Y", 0.7246, 0.6001, 0.7246], ["O", 0.552, 0.8826, 0.7945], ["O", 0.3888, 0.7142, 0.6335], ["B", 0.9415, 0.318, 0.6935], ["B", 0.5023, 0.6498, 0.7378], ["O", 0.6504, 0.4407, 0.8731], ["O", 0.2097, 0.3145, 0.956], ["O", 0.4531, 0.3249, 0.7696], ["O", 0.2792, 0.479, 0.7245], ["O", 0.2912, 0.1414, 0.6351], ["Y", 0.1089, 0.7528, 0.7344], ["B", 0.7971, 0.0985, 0.8922], ["O", 0.8454, 0.5597, 0.8425], ["B", 0.206, 0.7937, 0.662], ["B", 0.9162, 0.4883, 0.8436], ["O", 0.6572, 0.1391, 0.9469], ["O", 0.2384, 0.4031, 0.9084], ["O", 0.186, 0.3551, 0.6344], ["B", 0.237, 0.3677, 0.8031], ["B", 0.3082, 0.4339, 0.6476], ["O", 0.3187, 0.4779, 0.6755], ["O", 0.1593, 0.8463, 0.9606], ["O", 0.8689, 0.9087, 0.7788], ["O", 0.8633, 0.1037, 0.7984], ["O", 0.6448, 0.374, 0.9649], ["O", 0.8659, 0.1501, 0.9619], ["O", 0.2459, 0.9852, 0.8179], ["O", 0.08, 0.3966, 0.6936], ["O", 0.7466, 0.735, 0.851], ["Y", 0.5372, 0.675, 0.6676], ["O", 0.6966, 0.6108, 0.6771], ["B", 0.4473, 0.6058, 0.9576], ["O", 0.282, 0.1374, 0.7218], ["B", 0.638, 0.0437, 0.6859], ["O", 0.7139, 0.3211, 0.6359], ["O", 0.3172, 0.9364, 0.7239], ["O", 0.6553, 0.9435, 0.6717], ["B", 0.7424, 0.2687, 0.659], ["O", 0.2358, 0.2668, 0.8198], ["B", 0.6862, 0.4575, 0.8419], ["O", 0.0242, 0.3138, 0.8475], ["B", 0.5887, 0.9436, 0.8625], ["O", 0.6845, 0.8422, 0.6324], ["O", 0.593, 0.7053, 0.8118], ["Y", 0.8605, 0.6705, 0.8874], ["B", 0.565, 0.8125, 0.8161], ["O", 0.5035, 0.7332, 0.9707], ["O", 0.4717, 0.1458, 0.746], ["O", 0.9093, 0.2319, 0.8916], ["O", 0.036, 0.0073, 0.6351], ["O", 0.9924, 0.4819, 0.8217], ["B", 0.291, 0.2462, 0.8439], ["O", 0.132, 0.3988, 0.8027], ["O", 0.241, 0.1938, 0.9163], ["B", 0.969, 0.6434, 0.6829], ["B", 0.3525, 0.0699, 0.7285], ["B", 0.3722, 0.0978, 0.8228], ["O", 0.1641, 0.8048, 0.6359], ["O", 0.5314, 0.5597, 0.7541], ["B", 0.2078, 0.3962, 0.6992], ["O", 0.4447, 0.963, 0.9655], ["O", 0.9114, 0.7526, 0.752], ["B", 0.2493, 0.4266, 0.9365], ["B", 0.246, 0.2902, 0.8972], ["O", 0.1671, 0.0554, 0.6775], ["B", 0.664, 0.3967, 0.937], ["B", 0.6275, 0.2232, 0.813], ["B", 0.5939, 0.3237, 0.8894], ["O", 0.4463, 0.0376, 0.9189], ["O", 0.7291, 0.033, 0.8678], ["O", 0.7228, 0.5932, 0.6279], ["B", 0.4427, 0.4422, 0.7703], ["O", 0.8952, 0.9588, 0.8288], ["B", 0.4061, 0.8413, 0.6429], ["O", 0.3436, 0.4502, 0.7854], ["B", 0.1192, 0.7919, 0.9363], ["B", 0.8757, 0.9871, 0.802], ["B", 0.2119, 0.153, 0.6987], ["B", 0.5256, 0.2923, 0.7496], ["B", 0.6504, 0.6531, 0.8301], ["O", 0.6358, 0.3855, 0.7356], ["O", 0.7554, 0.0369, 0.9181], ["O", 0.8648, 0.6642, 0.9637], ["O", 0.341, 0.8313, 0.6688], ["B", 0.9492, 0.3228, 0.8694], ["O", 0.9688, 0.5169, 0.9621], ["O", 0.8389, 0.8612, 0.9706], ["O", 0.409, 0.6937, 0.7464], ["O", 0.1128, 0.7327, 0.6843], ["O", 0.1849, 0.2576, 0.6996], ["B", 0.9387, 0.8355, 0.7751], ["O", 0.4985, 0.5186, 0.9607], ["O", 0.5732, 0.1971, 0.8804], ["B", 0.8798, 0.8609, 0.8484], ["O", 0.1639, 0.6029, 0.7422], ["O", 0.7321, 0.215, 0.7994], ["B", 0.1636, 0.0705, 0.6481], ["O", 0.6403, 0.1541, 0.674], ["O", 0.2938, 0.1512, 0.9625], ["O", 0.9733, 0.8712, 0.867], ["O", 0.8728, 0.3398, 0.6714], ["O", 0.0376, 0.8531, 0.7947], ["O", 0.547, 0.8381, 0.844], ["O", 0.9126, 0.4251, 0.8694], ["O", 0.2425, 0.8602, 0.7759], ["B", 0.7506, 0.1268, 0.7289], ["O", 0.7925, 0.098, 0.634], ["B", 0.25, 0.2136, 0.945], ["B", 0.2706, 0.584, 0.7375], ["O", 0.4827, 0.9662, 0.6309], ["O", 0.491, 0.1135, 0.8095], ["B", 0.5142, 0.045, 0.9435], ["O", 0.9015, 0.6174, 0.6577], ["O", 0.0632, 0.7311, 0.9136], ["O", 0.616, 0.5182, 0.8275], ["O", 0.6634, 0.3328, 0.8294], ["O", 0.4883, 0.9564, 0.8768], ["O", 0.4424, 0.4937, 0.6354], ["B", 0.7155, 0.9686, 0.6442], ["B", 0.8333, 0.7675, 0.95], ["B", 0.7639, 0.1109, 0.9424], ["O", 0.2657, 0.2896, 0.8693], ["O", 0.6288, 0.0274, 0.7154], ["Y", 0.4648, 0.9335, 0.7601], ["O", 0.8045, 0.7569, 0.9233], ["O", 0.8679, 0.223, 0.716], ["O", 0.3769, 0.1913, 0.8427], ["B", 0.0483, 0.3954, 0.8237], ["O", 0.7999, 0.4943, 0.9273], ["O", 0.5842, 0.7004, 0.7148], ["B", 0.7762, 0.1376, 0.7853], ["B", 0.7708, 0.6025, 0.6547], ["B", 0.8838, 0.5563, 0.9508], ["O", 0.5619, 0.3347, 0.9174], ["O", 0.3122, 0.5594, 0.947], ["O", 0.9117, 0.6026, 0.7086]]}, "structure_after_r2scan": {"lattice_angstrom": [[9.567, 5.524, 0.0], [-9.567, 5.524, 0.0], [0.0, 0.0, 47.083]], "sites_fractional": [["Ga", 0.0009, 0.4987, 0.5906], ["Ga", 0.1683, 0.8325, 0.5976], ["Ga", 0.006, 0.0015, 0.5966], ["Ga", 0.1719, 0.3347, 0.596], ["Ga", 0.3444, 0.6706, 0.595], ["Ga", 0.3288, 0.1636, 0.5975], ["Ga", 0.5007, 0.5005, 0.5975], ["Ga", 0.6706, 0.8339, 0.5935], ["Ga", 0.5006, 0.9986, 0.5933], ["Ga", 0.6701, 0.3296, 0.5987], ["Ga", 0.8265, 0.6628, 0.5952], ["Ga", 0.8294, 0.157, 0.5964], ["N", 0.1707, 0.6658, 0.5831], ["N", 0.331, 0.9986, 0.5823], ["N", 0.1679, 0.1691, 0.5814], ["N", 0.3353, 0.5018, 0.5815], ["N", 0.5055, 0.8351, 0.5799], ["N", 0.5026, 0.332, 0.5851], ["N", 0.6618, 0.6647, 0.5807], ["N", 0.8399, 0.9989, 0.5814], ["N", 0.6687, 0.1664, 0.5821], ["N", 0.8335, 0.4977, 0.5824], ["N", 0.9993, 0.8282, 0.5835], ["N", 0.9981, 0.3288, 0.5839], ["Ga", 0.1688, 0.6684, 0.5407], ["Ga", 0.3326, 0.0004, 0.5411], ["Ga", 0.1669, 0.1668, 0.5409], ["Ga", 0.3342, 0.5004, 0.5408], ["Ga", 0.501, 0.8336, 0.5397], ["Ga", 0.5001, 0.3331, 0.5424], ["Ga", 0.6649, 0.6661, 0.5403], ["Ga", 0.8347, 0.9998, 0.5406], ["Ga", 0.6671, 0.1671, 0.541], ["Ga", 0.8316, 0.4994, 0.5406], ["Ga", 1.0, 0.833, 0.5416], ["Ga", 0.9999, 0.3309, 0.541], ["N", 0.0, 0.5, 0.5272], ["N", 0.1667, 0.8333, 0.5272], ["N", 0.0, 0.0, 0.5272], ["N", 0.1667, 0.3333, 0.5272], ["N", 0.3333, 0.6667, 0.5272], ["N", 0.3333, 0.1667, 0.5272], ["N", 0.5, 0.5, 0.5272], ["N", 0.6667, 0.8333, 0.5272], ["N", 0.5, 0.0, 0.5272], ["N", 0.6667, 0.3333, 0.5272], ["N", 0.8333, 0.6667, 0.5272], ["N", 0.8333, 0.1667, 0.5272], ["Ga", 0.0, 0.5, 0.4856], ["Ga", 0.1667, 0.8333, 0.4856], ["Ga", 0.0, 0.0, 0.4856], ["Ga", 0.1667, 0.3333, 0.4856], ["Ga", 0.3333, 0.6667, 0.4856], ["Ga", 0.3333, 0.1667, 0.4856], ["Ga", 0.5, 0.5, 0.4856], ["Ga", 0.6667, 0.8333, 0.4856], ["Ga", 0.5, 0.0, 0.4856], ["Ga", 0.6667, 0.3333, 0.4856], ["Ga", 0.8333, 0.6667, 0.4856], ["Ga", 0.8333, 0.1667, 0.4856], ["N", 0.1667, 0.6667, 0.472], ["N", 0.3333, 1.0, 0.472], ["N", 0.1667, 0.1667, 0.472], ["N", 0.3333, 0.5, 0.472], ["N", 0.5, 0.8333, 0.472], ["N", 0.5, 0.3333, 0.472], ["N", 0.6667, 0.6667, 0.472], ["N", 0.8333, 1.0, 0.472], ["N", 0.6667, 0.1667, 0.472], ["N", 0.8333, 0.5, 0.472], ["N", 0.0, 0.8333, 0.472], ["N", 1.0, 0.3333, 0.472], ["Ga", 0.1667, 0.6667, 0.4304], ["Ga", 0.3333, 1.0, 0.4304], ["Ga", 0.1667, 0.1667, 0.4304], ["Ga", 0.3333, 0.5, 0.4304], ["Ga", 0.5, 0.8333, 0.4304], ["Ga", 0.5, 0.3333, 0.4304], ["Ga", 0.6667, 0.6667, 0.4304], ["Ga", 0.8333, 1.0, 0.4304], ["Ga", 0.6667, 0.1667, 0.4304], ["Ga", 0.8333, 0.5, 0.4304], ["Ga", 0.0, 0.8333, 0.4304], ["Ga", 1.0, 0.3333, 0.4304], ["N", 0.0, 0.5, 0.4168], ["N", 0.1667, 0.8333, 0.4168], ["N", 0.0, 0.0, 0.4168], ["N", 0.1667, 0.3333, 0.4168], ["N", 0.3333, 0.6667, 0.4168], ["N", 0.3333, 0.1667, 0.4168], ["N", 0.5, 0.5, 0.4168], ["N", 0.6667, 0.8333, 0.4168], ["N", 0.5, 0.0, 0.4168], ["N", 0.6667, 0.3333, 0.4168], ["N", 0.8333, 0.6667, 0.4168], ["N", 0.8333, 0.1667, 0.4168], ["Ga", 0.0, 0.5, 0.3753], ["Ga", 0.1667, 0.8333, 0.3753], ["Ga", 0.0, 0.0, 0.3753], ["Ga", 0.1667, 0.3333, 0.3753], ["Ga", 0.3333, 0.6667, 0.3753], ["Ga", 0.3333, 0.1667, 0.3753], ["Ga", 0.5, 0.5, 0.3753], ["Ga", 0.6667, 0.8333, 0.3753], ["Ga", 0.5, 0.0, 0.3753], ["Ga", 0.6667, 0.3333, 0.3753], ["Ga", 0.8333, 0.6667, 0.3753], ["Ga", 0.8333, 0.1667, 0.3753], ["N", 0.1667, 0.6667, 0.3617], ["N", 0.3333, 1.0, 0.3617], ["N", 0.1667, 0.1667, 0.3617], ["N", 0.3333, 0.5, 0.3617], ["N", 0.5, 0.8333, 0.3617], ["N", 0.5, 0.3333, 0.3617], ["N", 0.6667, 0.6667, 0.3617], ["N", 0.8333, 1.0, 0.3617], ["N", 0.6667, 0.1667, 0.3617], ["N", 0.8333, 0.5, 0.3617], ["N", 0.0, 0.8333, 0.3617], ["N", 1.0, 0.3333, 0.3617], ["H", 0.3333, 1.0, 0.34], ["H", 0.1667, 0.1667, 0.34], ["H", 0.3333, 0.5, 0.34], ["H", 0.5, 0.8333, 0.34], ["H", 0.6667, 0.6667, 0.34], ["H", 0.6667, 0.1667, 0.34], ["H", 0.8333, 0.5, 0.34], ["H", 0.0, 0.8333, 0.34], ["H", 1.0, 0.3333, 0.34], ["Ga", 0.0004, 0.5056, 0.9995], ["Ga", 0.1724, 0.8368, 0.9998], ["Ga", 0.9765, 0.985, 0.0006], ["Ga", 0.1675, 0.3313, 0.9998], ["Ga", 0.3521, 0.6793, 0.0013], ["Ga", 0.3225, 0.1602, 0.0006], ["Ga", 0.5024, 0.4966, 1.0], ["Ga", 0.6624, 0.826, 0.998], ["Ga", 0.5028, 0.0045, 0.0011], ["Ga", 0.6638, 0.3363, 0.9993], ["Ga", 0.8359, 0.6685, 0.0034], ["Ga", 0.8339, 0.1673, 0.0], ["N", 0.1746, 0.6694, 0.012], ["N", 0.3333, 0.0013, 0.0142], ["N", 0.1517, 0.1597, 0.0131], ["N", 0.3331, 0.4992, 0.0128], ["N", 0.5077, 0.8446, 0.0161], ["N", 0.4922, 0.3275, 0.0134], ["N", 0.6657, 0.6635, 0.0142], ["N", 0.823, 0.9982, 0.0151], ["N", 0.6707, 0.1744, 0.0128], ["N", 0.8321, 0.4993, 0.0146], ["N", 0.0055, 0.8353, 0.014], ["N", 0.0038, 0.339, 0.0119], ["Ga", 0.1681, 0.6672, 0.0545], ["Ga", 0.3336, 0.0001, 0.0552], ["Ga", 0.1641, 0.1655, 0.0549], ["Ga", 0.3332, 0.4997, 0.0548], ["Ga", 0.502, 0.8355, 0.0561], ["Ga", 0.4992, 0.3327, 0.0549], ["Ga", 0.666, 0.667, 0.0554], ["Ga", 0.8312, 0.9993, 0.0555], ["Ga", 0.6673, 0.1677, 0.0546], ["Ga", 0.8326, 0.499, 0.0555], ["Ga", 0.0017, 0.8345, 0.0555], ["Ga", 0.0007, 0.3341, 0.0544], ["N", 0.0, 0.5, 0.0688], ["N", 0.1667, 0.8333, 0.0688], ["N", 0.0, 0.0, 0.0688], ["N", 0.1667, 0.3333, 0.0688], ["N", 0.3333, 0.6667, 0.0688], ["N", 0.3333, 0.1667, 0.0688], ["N", 0.5, 0.5, 0.0688], ["N", 0.6667, 0.8333, 0.0688], ["N", 0.5, 0.0, 0.0688], ["N", 0.6667, 0.3333, 0.0688], ["N", 0.8333, 0.6667, 0.0688], ["N", 0.8333, 0.1667, 0.0688], ["Ga", 0.0, 0.5, 0.1103], ["Ga", 0.1667, 0.8333, 0.1103], ["Ga", 0.0, 0.0, 0.1103], ["Ga", 0.1667, 0.3333, 0.1103], ["Ga", 0.3333, 0.6667, 0.1103], ["Ga", 0.3333, 0.1667, 0.1103], ["Ga", 0.5, 0.5, 0.1103], ["Ga", 0.6667, 0.8333, 0.1103], ["Ga", 0.5, 0.0, 0.1103], ["Ga", 0.6667, 0.3333, 0.1103], ["Ga", 0.8333, 0.6667, 0.1103], ["Ga", 0.8333, 0.1667, 0.1103], ["N", 0.1667, 0.6667, 0.1239], ["N", 0.3333, 1.0, 0.1239], ["N", 0.1667, 0.1667, 0.1239], ["N", 0.3333, 0.5, 0.1239], ["N", 0.5, 0.8333, 0.1239], ["N", 0.5, 0.3333, 0.1239], ["N", 0.6667, 0.6667, 0.1239], ["N", 0.8333, 1.0, 0.1239], ["N", 0.6667, 0.1667, 0.1239], ["N", 0.8333, 0.5, 0.1239], ["N", 0.0, 0.8333, 0.1239], ["N", 1.0, 0.3333, 0.1239], ["Ga", 0.1667, 0.6667, 0.1655], ["Ga", 0.3333, 1.0, 0.1655], ["Ga", 0.1667, 0.1667, 0.1655], ["Ga", 0.3333, 0.5, 0.1655], ["Ga", 0.5, 0.8333, 0.1655], ["Ga", 0.5, 0.3333, 0.1655], ["Ga", 0.6667, 0.6667, 0.1655], ["Ga", 0.8333, 1.0, 0.1655], ["Ga", 0.6667, 0.1667, 0.1655], ["Ga", 0.8333, 0.5, 0.1655], ["Ga", 0.0, 0.8333, 0.1655], ["Ga", 1.0, 0.3333, 0.1655], ["N", 0.0, 0.5, 0.1791], ["N", 0.1667, 0.8333, 0.1791], ["N", 0.0, 0.0, 0.1791], ["N", 0.1667, 0.3333, 0.1791], ["N", 0.3333, 0.6667, 0.1791], ["N", 0.3333, 0.1667, 0.1791], ["N", 0.5, 0.5, 0.1791], ["N", 0.6667, 0.8333, 0.1791], ["N", 0.5, 0.0, 0.1791], ["N", 0.6667, 0.3333, 0.1791], ["N", 0.8333, 0.6667, 0.1791], ["N", 0.8333, 0.1667, 0.1791], ["Ga", 0.0, 0.5, 0.2206], ["Ga", 0.1667, 0.8333, 0.2206], ["Ga", 0.0, 0.0, 0.2206], ["Ga", 0.1667, 0.3333, 0.2206], ["Ga", 0.3333, 0.6667, 0.2206], ["Ga", 0.3333, 0.1667, 0.2206], ["Ga", 0.5, 0.5, 0.2206], ["Ga", 0.6667, 0.8333, 0.2206], ["Ga", 0.5, 0.0, 0.2206], ["Ga", 0.6667, 0.3333, 0.2206], ["Ga", 0.8333, 0.6667, 0.2206], ["Ga", 0.8333, 0.1667, 0.2206], ["N", 0.1667, 0.6667, 0.2342], ["N", 0.3333, 1.0, 0.2342], ["N", 0.1667, 0.1667, 0.2342], ["N", 0.3333, 0.5, 0.2342], ["N", 0.5, 0.8333, 0.2342], ["N", 0.5, 0.3333, 0.2342], ["N", 0.6667, 0.6667, 0.2342], ["N", 0.8333, 1.0, 0.2342], ["N", 0.6667, 0.1667, 0.2342], ["N", 0.8333, 0.5, 0.2342], ["N", 0.0, 0.8333, 0.2342], ["N", 1.0, 0.3333, 0.2342], ["H", 0.3333, 1.0, 0.2559], ["H", 0.1667, 0.1667, 0.2559], ["H", 0.3333, 0.5, 0.2559], ["H", 0.5, 0.8333, 0.2559], ["H", 0.6667, 0.6667, 0.2559], ["H", 0.6667, 0.1667, 0.2559], ["H", 0.8333, 0.5, 0.2559], ["H", 0.0, 0.8333, 0.2559], ["H", 1.0, 0.3333, 0.2559], ["B", 0.5187, 0.1048, 0.8919], ["B", 0.2039, 0.9411, 0.792], ["O", 0.7333, 0.167, 0.7588], ["Y", 0.7351, 0.6128, 0.7254], ["O", 0.5781, 0.9189, 0.7911], ["O", 0.3916, 0.7174, 0.6333], ["B", 0.9499, 0.3431, 0.6931], ["B", 0.5122, 0.6633, 0.7382], ["O", 0.659, 0.4728, 0.8698], ["O", 0.2128, 0.3065, 0.9549], ["O", 0.4576, 0.3372, 0.7686], ["O", 0.2833, 0.4847, 0.7245], ["O", 0.2882, 0.1425, 0.635], ["Y", 0.1178, 0.7607, 0.7348], ["B", 0.8326, 0.1356, 0.8902], ["O", 0.8592, 0.6115, 0.8406], ["B", 0.2143, 0.8012, 0.6622], ["B", 0.9354, 0.5455, 0.8421], ["O", 0.6895, 0.1391, 0.936], ["O", 0.2605, 0.3837, 0.906], ["O", 0.1915, 0.3613, 0.6342], ["B", 0.2619, 0.4242, 0.8079], ["B", 0.3134, 0.4409, 0.6476], ["O", 0.3248, 0.4868, 0.6754], ["O", 0.1817, 0.83, 0.9605], ["O", 0.8535, 0.8927, 0.7792], ["O", 0.8809, 0.1147, 0.7867], ["O", 0.638, 0.3533, 0.9616], ["O", 0.8769, 0.1491, 0.9636], ["O", 0.2788, 0.0478, 0.8109], ["O", 0.0889, 0.421, 0.6925], ["O", 0.7364, 0.7616, 0.8502], ["Y", 0.5452, 0.6802, 0.6678], ["O", 0.7039, 0.6176, 0.6778], ["B", 0.4456, 0.5997, 0.9565], ["O", 0.2986, 0.1685, 0.7184], ["B", 0.6532, 0.0587, 0.6873], ["O", 0.7096, 0.3252, 0.636], ["O", 0.314, 0.9544, 0.7223], ["O", 0.6678, 0.9572, 0.6732], ["B", 0.7456, 0.2793, 0.6591], ["O", 0.2643, 0.3625, 0.8328], ["B", 0.7027, 0.4962, 0.8388], ["O", 0.0257, 0.3599, 0.8456], ["B", 0.6115, 0.9815, 0.8623], ["O", 0.6857, 0.8503, 0.6332], ["O", 0.5773, 0.7251, 0.8121], ["Y", 0.8591, 0.7028, 0.8861], ["B", 0.5739, 0.8481, 0.8144], ["O", 0.4926, 0.725, 0.9703], ["O", 0.4747, 0.1609, 0.744], ["O", 0.9047, 0.2784, 0.8889], ["O", 0.033, 0.0065, 0.6347], ["O", 0.0148, 0.5417, 0.8205], ["B", 0.3204, 0.2891, 0.8443], ["O", 0.1622, 0.4618, 0.8041], ["O", 0.2133, 0.1566, 0.9176], ["B", 0.9772, 0.654, 0.683], ["B", 0.3559, 0.09, 0.7263], ["B", 0.407, 0.1592, 0.8153], ["O", 0.1748, 0.8124, 0.6358], ["O", 0.5419, 0.5746, 0.7548], ["B", 0.21, 0.4088, 0.6987], ["O", 0.4847, 0.9934, 0.9633], ["O", 0.925, 0.7591, 0.7527], ["B", 0.2606, 0.4131, 0.9338], ["B", 0.2485, 0.2577, 0.8973], ["O", 0.1612, 0.0627, 0.6774], ["B", 0.6641, 0.4038, 0.9349], ["B", 0.6628, 0.259, 0.813], ["B", 0.5978, 0.3556, 0.8861], ["O", 0.4692, 0.086, 0.9192], ["O", 0.7517, 0.056, 0.8683], ["O", 0.7301, 0.6064, 0.6287], ["B", 0.452, 0.4569, 0.7709], ["O", 0.8815, 0.9828, 0.8263], ["B", 0.4116, 0.845, 0.643], ["O", 0.3546, 0.4632, 0.7866], ["B", 0.1257, 0.8021, 0.9362], ["B", 0.872, 0.9959, 0.7981], ["B", 0.2114, 0.168, 0.6971], ["B", 0.532, 0.3066, 0.7489], ["B", 0.6459, 0.6787, 0.8286], ["O", 0.6464, 0.3988, 0.7359], ["O", 0.8454, 0.0801, 0.9154], ["O", 0.8649, 0.6692, 0.9631], ["O", 0.3484, 0.8356, 0.6691], ["B", 0.9536, 0.3729, 0.8676], ["O", 0.9684, 0.5212, 0.9616], ["O", 0.8281, 0.8581, 0.971], ["O", 0.4159, 0.7039, 0.746], ["O", 0.1207, 0.7435, 0.6844], ["O", 0.1735, 0.2653, 0.6973], ["B", 0.9482, 0.8495, 0.7742], ["O", 0.5028, 0.518, 0.961], ["O", 0.5693, 0.2268, 0.8766], ["B", 0.8655, 0.8913, 0.8477], ["O", 0.1708, 0.6103, 0.7425], ["O", 0.7642, 0.2245, 0.8074], ["B", 0.16, 0.0724, 0.6479], ["O", 0.6489, 0.1649, 0.6749], ["O", 0.2582, 0.1171, 0.9642], ["O", 0.9578, 0.9081, 0.8675], ["O", 0.8787, 0.355, 0.6702], ["O", 0.0658, 0.9076, 0.7908], ["O", 0.5595, 0.8892, 0.8411], ["O", 0.9318, 0.4855, 0.8684], ["O", 0.2587, 0.8807, 0.7757], ["B", 0.7609, 0.1662, 0.7303], ["O", 0.7978, 0.1063, 0.6342], ["B", 0.228, 0.188, 0.9457], ["B", 0.2778, 0.5917, 0.7376], ["O", 0.4901, 0.9701, 0.6312], ["O", 0.5264, 0.1616, 0.8054], ["B", 0.5465, 0.0709, 0.9402], ["O", 0.9099, 0.6282, 0.6577], ["O", 0.0585, 0.7639, 0.9135], ["O", 0.6284, 0.5503, 0.8237], ["O", 0.7044, 0.3805, 0.8261], ["O", 0.5179, 0.9942, 0.8793], ["O", 0.4476, 0.4994, 0.6354], ["B", 0.7214, 0.9782, 0.6451], ["B", 0.8195, 0.7642, 0.9502], ["B", 0.804, 0.1217, 0.9392], ["O", 0.2849, 0.238, 0.8714], ["O", 0.6484, 0.0501, 0.7171], ["Y", 0.4755, 0.9583, 0.7582], ["O", 0.7786, 0.7496, 0.9242], ["O", 0.8773, 0.2586, 0.7167], ["O", 0.4162, 0.267, 0.8307], ["B", 0.0676, 0.4527, 0.8234], ["O", 0.8018, 0.5019, 0.9266], ["O", 0.5921, 0.711, 0.7149], ["B", 0.7922, 0.1653, 0.7849], ["B", 0.7788, 0.6127, 0.6552], ["B", 0.8842, 0.5609, 0.9501], ["O", 0.5663, 0.3663, 0.9142], ["O", 0.317, 0.5477, 0.9429], ["O", 0.9197, 0.6118, 0.7087]]}, "definitions": "The barrier for holes is the channel's valence edge less the insulator's, and that for electrons is the insulator's conduction edge less the channel's. By our own rule, the glass's valence edge passes over one filled level for every 20 anions, which in oxides usually puts it 0.2 to 0.7 eV under the highest, and with nitrogen can put it further. Its conduction edge passes over up to as many empty levels that are spread over fewer than ten atoms.", "run_times": ["r²SCAN and HSE06 on the channel's crystal (4 atoms): 11 s on 16 vCPUs (Intel Xeon).", "melt, quench and vibrations of the glass with PET-MAD, 6 runs (125 atoms): 1,963 to 2,619 s each on 4 vCPUs (AMD EPYC).", "r²SCAN relaxation of the glass in the DFT code, 6 runs (125 atoms): 328 to 1,206 s each on 16 vCPUs (Intel Xeon).", "levels of the glass in the DFT code, once with HSE06 and twice with dielectric-dependent PBE0, 6 runs (125 atoms): 418 to 707 s each on 16 vCPUs (Intel Xeon).", "melt and quench of the insulator on the channel with PET-MAD, 10 runs (307 atoms): 665 to 2,679 s each on 16 vCPUs (AMD EPYC, Intel Xeon).", "r²SCAN relaxation of the stack in the DFT code, 10 runs (397 atoms): 357 to 1,214 s each on 16 vCPUs (Intel Xeon)."]}